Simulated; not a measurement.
{"series": "Selective deposition: a molecule's loss from a layer of SiMe₂(NMe₂)₂ [bis(dimethylamino)dimethylsilane] on amorphous SiO₂ with 4.1 OH per nm², by each co-reactant", "what_changes": "the co-reactant", "about": "These values are gathered from the members' own records, and the series may have further members that aren't given here. A pair of members is compared in the methods that have both. The methods disagree on it if two put it in opposite orders, each by more than any stated margin, and it's otherwise too close to tell if one is within that margin. Signs are counted likewise. A percentage is null where the mean size is within the margin. Agreement between methods doesn't show that they're right.", "quantities": [{"quantity": "the energy of the fastest reaction's top, from the reactants, in eV", "methods_and_checks": ["Each member is the first loss from one small, full layer, of a molecule from its better-held half (or of the nearest pairs, for a disulfide). A molecule's going back as it came is left out of the losses by heat. Which sorts were searched depends on what lies near those molecules, such as a proton of the face's, so a difference between members may be their packings' doing. A lower path, or another reaction altogether, may exist. Plane-wave PAW DFT on slabs in the DFT code. Learned potentials proposed the structures, r²SCAN+rVV10 converged them, and any other method is a single point on those. Energies have no zero-point terms. The fastest of the searched reactions is taken for each member, by transition-state theory at 250 °C and 10 Pa, so its sort can change along the series. No rate can exceed the gas's collisions with a site. A star marks what is bound to the surface, and an amorphous face is one small patch, whose sites may not be typical. A product can fall back until its by-product leaves, or until a further step uses it up, which is assumed to take a second. An H atom that splits off an arriving molecule on a metal is assumed not to return. This method's transition states missed our check against measurements: r²SCAN+rVV10 put 18 of 19, mostly of small molecules on silicon and metals, lower against the gas than experiments do, and was off by 0.38 eV on average (76% of their mean size, or 3.7 decades in a rate at 250 °C), and rev-vdW-DF2 by 0.30 eV (59%). A second check judged r²SCAN+rVV10's mean errors by pass marks that we fixed beforehand. Its measurements are mostly of small molecules, and its desorptions mostly of weakly bound ones, near 200 K. The 55 free-energy barriers to desorption from metals were 22% off, mostly too high, which passes, but is no better than guessing one value for all (rev-vdW-DF2 was 30% off, mostly too low, and misses). Without Au and Ag r²SCAN+rVV10's error is 32%, which would miss. The 31 on bare oxides and graphite were 18% off, which passes (rev-vdW-DF2 was 29% off, and misses). The 20 prefactors of desorption were 1.5 decades off, mostly too high, which only just passes, but is no better than guessing one value for all. The 16 free-energy barriers to a first reaction on metals were 26% off, mostly too low, which misses (rev-vdW-DF2 was 26% off, mostly too low, and misses). The 14 free-energy barriers to a layer's decomposition on metals were 51% off, mostly too high, which misses, and is no better than guessing one value for all (rev-vdW-DF2 was 50% off, and misses). The worst was four times too high, in a perfect layer that left its fragments no free site, and 3 more layers gave no value. The 10 chances that a precursor reacts at a collision were 4.2 decades off, too high in 8, which misses, and is no better than guessing one value for all (rev-vdW-DF2 was 4.0 decades off, too high in 8, and misses). About half of those references are our estimates from the dose that saturates a face, whereas the calculation is for its best site. The 12 chances that H₂ or CH₄ reacts at a collision with a metal were 1.6 decades off, too high in 12, which passes (rev-vdW-DF2 was 1.0 decades off, too high in 10, and passes). The 43 full layers' densities were 27% off, which misses. On metals the outcome was right for 42 of 43 molecules that react on heating, and 18 of 27 that leave whole, which misses. Another 5 of its slowest cases hadn't ended. No rate was checked for a precursor of Mo, Ru or Hf, on a native oxide, or for any precursor on a layer. These are calculated steps on ideal slabs, and no forecast of whether or where a film grows, even where the methods agree. A rule that we built on such steps called 22 of 50 published cases of selective deposition rightly (44%), where always saying “no selectivity” gets 25."], "members": [{"member": "H₂ [hydrogen]", "note": "C₄H₁₂NSi* + H₂ → C₄H₁₃NSi + H*. The layer is crowded, in that its weakest molecule gains 0.5 eV less than a lone one in r²SCAN+rVV10. Any one molecule's loss can relieve that, so a fast loss may only thin the layer.", "r²SCAN+rVV10": 2.58, "rev-vdW-DF2": 2.46, "optB88-vdW": 2.59, "HSE06-D3(BJ)": 2.54, "ωB97M-V": 2.76}, {"member": "H₂O [water]", "note": "C₄H₁₂NSi* + H₂O → C₄H₁₃NOSi + H*. The layer is crowded, in that its weakest molecule gains 0.5 eV less than a lone one in r²SCAN+rVV10. Any one molecule's loss can relieve that, so a fast loss may only thin the layer.", "r²SCAN+rVV10": 0.93, "rev-vdW-DF2": 0.92, "optB88-vdW": 0.92, "HSE06-D3(BJ)": 1.05, "ωB97M-V": 1.04}, {"member": "NH₃ [ammonia]", "note": "C₄H₁₂NSi* + NH₃ → C₄H₁₄N₂Si + H*. The layer is crowded, in that its weakest molecule gains 0.5 eV less than a lone one in r²SCAN+rVV10. Any one molecule's loss can relieve that, so a fast loss may only thin the layer.", "r²SCAN+rVV10": 0.95, "rev-vdW-DF2": 0.9, "optB88-vdW": 0.89, "HSE06-D3(BJ)": 1.01, "ωB97M-V": 1.0}], "agreement": {"margin": 0.03, "all methods": {"on_each_member's_sign": {"agree": 3, "disagree": 0}, "on_each_pair's_order": {"agree": 2, "disagree": 0, "too_close_to_tell": 1}}, "rev-vdW-DF2 against r²SCAN+rVV10": {"on_each_member's_sign": {"agree": 3, "disagree": 0}, "on_each_pair's_order": {"agree": 2, "disagree": 0, "too_close_to_tell": 1}, "mean_difference": -0.06, "mean_absolute_difference_as_percent_of_the_mean_size": 4.0, "mean_absolute_difference_in_changes_between_members_as_percent_of_their_mean_size": 6.7}, "optB88-vdW against r²SCAN+rVV10": {"on_each_member's_sign": {"agree": 3, "disagree": 0}, "on_each_pair's_order": {"agree": 2, "disagree": 0, "too_close_to_tell": 1}, "mean_difference": -0.02, "mean_absolute_difference_as_percent_of_the_mean_size": 1.8, "mean_absolute_difference_in_changes_between_members_as_percent_of_their_mean_size": 4.2}, "HSE06-D3(BJ) against r²SCAN+rVV10": {"on_each_member's_sign": {"agree": 3, "disagree": 0}, "on_each_pair's_order": {"agree": 2, "disagree": 0, "too_close_to_tell": 1}, "mean_difference": 0.0467, "mean_absolute_difference_as_percent_of_the_mean_size": 4.9, "mean_absolute_difference_in_changes_between_members_as_percent_of_their_mean_size": 9.7}, "ωB97M-V against r²SCAN+rVV10": {"on_each_member's_sign": {"agree": 3, "disagree": 0}, "on_each_pair's_order": {"agree": 2, "disagree": 0, "too_close_to_tell": 1}, "mean_difference": 0.113, "mean_absolute_difference_as_percent_of_the_mean_size": 7.6, "mean_absolute_difference_in_changes_between_members_as_percent_of_their_mean_size": 7.9}}}, {"quantity": "the fastest reaction's barrier from the bound molecule, in eV", "methods_and_checks": ["Each member is the first loss from one small, full layer, of a molecule from its better-held half (or of the nearest pairs, for a disulfide). A molecule's going back as it came is left out of the losses by heat. Which sorts were searched depends on what lies near those molecules, such as a proton of the face's, so a difference between members may be their packings' doing. A lower path, or another reaction altogether, may exist. Plane-wave PAW DFT on slabs in the DFT code. Learned potentials proposed the structures, r²SCAN+rVV10 converged them, and any other method is a single point on those. Energies have no zero-point terms. The fastest of the searched reactions is taken for each member, by transition-state theory at 250 °C and 10 Pa, so its sort can change along the series. No rate can exceed the gas's collisions with a site. A star marks what is bound to the surface, and an amorphous face is one small patch, whose sites may not be typical. A product can fall back until its by-product leaves, or until a further step uses it up, which is assumed to take a second. An H atom that splits off an arriving molecule on a metal is assumed not to return. This method's transition states missed our check against measurements: r²SCAN+rVV10 put 18 of 19, mostly of small molecules on silicon and metals, lower against the gas than experiments do, and was off by 0.38 eV on average (76% of their mean size, or 3.7 decades in a rate at 250 °C), and rev-vdW-DF2 by 0.30 eV (59%). A second check judged r²SCAN+rVV10's mean errors by pass marks that we fixed beforehand. Its measurements are mostly of small molecules, and its desorptions mostly of weakly bound ones, near 200 K. The 55 free-energy barriers to desorption from metals were 22% off, mostly too high, which passes, but is no better than guessing one value for all (rev-vdW-DF2 was 30% off, mostly too low, and misses). Without Au and Ag r²SCAN+rVV10's error is 32%, which would miss. The 31 on bare oxides and graphite were 18% off, which passes (rev-vdW-DF2 was 29% off, and misses). The 20 prefactors of desorption were 1.5 decades off, mostly too high, which only just passes, but is no better than guessing one value for all. The 16 free-energy barriers to a first reaction on metals were 26% off, mostly too low, which misses (rev-vdW-DF2 was 26% off, mostly too low, and misses). The 14 free-energy barriers to a layer's decomposition on metals were 51% off, mostly too high, which misses, and is no better than guessing one value for all (rev-vdW-DF2 was 50% off, and misses). The worst was four times too high, in a perfect layer that left its fragments no free site, and 3 more layers gave no value. The 10 chances that a precursor reacts at a collision were 4.2 decades off, too high in 8, which misses, and is no better than guessing one value for all (rev-vdW-DF2 was 4.0 decades off, too high in 8, and misses). About half of those references are our estimates from the dose that saturates a face, whereas the calculation is for its best site. The 12 chances that H₂ or CH₄ reacts at a collision with a metal were 1.6 decades off, too high in 12, which passes (rev-vdW-DF2 was 1.0 decades off, too high in 10, and passes). The 43 full layers' densities were 27% off, which misses. On metals the outcome was right for 42 of 43 molecules that react on heating, and 18 of 27 that leave whole, which misses. Another 5 of its slowest cases hadn't ended. No rate was checked for a precursor of Mo, Ru or Hf, on a native oxide, or for any precursor on a layer. These are calculated steps on ideal slabs, and no forecast of whether or where a film grows, even where the methods agree. A rule that we built on such steps called 22 of 50 published cases of selective deposition rightly (44%), where always saying “no selectivity” gets 25."], "members": [{"member": "H₂ [hydrogen]", "note": "C₄H₁₂NSi* + H₂ → C₄H₁₃NSi + H*. The layer is crowded, in that its weakest molecule gains 0.5 eV less than a lone one in r²SCAN+rVV10. Any one molecule's loss can relieve that, so a fast loss may only thin the layer.", "r²SCAN+rVV10": 2.6, "rev-vdW-DF2": 2.49, "optB88-vdW": 2.66, "HSE06-D3(BJ)": 2.58, "ωB97M-V": 2.82}, {"member": "H₂O [water]", "note": "C₄H₁₂NSi* + H₂O → C₄H₁₃NOSi + H*. The layer is crowded, in that its weakest molecule gains 0.5 eV less than a lone one in r²SCAN+rVV10. Any one molecule's loss can relieve that, so a fast loss may only thin the layer.", "r²SCAN+rVV10": 1.55, "rev-vdW-DF2": 1.44, "optB88-vdW": 1.47, "HSE06-D3(BJ)": 1.51, "ωB97M-V": 1.58}, {"member": "NH₃ [ammonia]", "note": "C₄H₁₂NSi* + NH₃ → C₄H₁₄N₂Si + H*. The layer is crowded, in that its weakest molecule gains 0.5 eV less than a lone one in r²SCAN+rVV10. Any one molecule's loss can relieve that, so a fast loss may only thin the layer.", "r²SCAN+rVV10": 1.26, "rev-vdW-DF2": 1.19, "optB88-vdW": 1.23, "HSE06-D3(BJ)": 1.28, "ωB97M-V": 1.29}], "agreement": {"margin": 0.03, "all methods": {"on_each_member's_sign": {"agree": 3, "disagree": 0}, "on_each_pair's_order": {"agree": 3, "disagree": 0}}, "rev-vdW-DF2 against r²SCAN+rVV10": {"on_each_member's_sign": {"agree": 3, "disagree": 0}, "on_each_pair's_order": {"agree": 3, "disagree": 0}, "mean_difference": -0.0967, "mean_absolute_difference_as_percent_of_the_mean_size": 5.4, "mean_absolute_difference_in_changes_between_members_as_percent_of_their_mean_size": 3.0}, "optB88-vdW against r²SCAN+rVV10": {"on_each_member's_sign": {"agree": 3, "disagree": 0}, "on_each_pair's_order": {"agree": 3, "disagree": 0}, "mean_difference": -0.0167, "mean_absolute_difference_as_percent_of_the_mean_size": 3.1, "mean_absolute_difference_in_changes_between_members_as_percent_of_their_mean_size": 10.4}, "HSE06-D3(BJ) against r²SCAN+rVV10": {"on_each_member's_sign": {"agree": 3, "disagree": 0}, "on_each_pair's_order": {"agree": 3, "disagree": 0}, "mean_difference": -0.0133, "mean_absolute_difference_as_percent_of_the_mean_size": 1.5, "mean_absolute_difference_in_changes_between_members_as_percent_of_their_mean_size": 4.5}, "ωB97M-V against r²SCAN+rVV10": {"on_each_member's_sign": {"agree": 3, "disagree": 0}, "on_each_pair's_order": {"agree": 3, "disagree": 0}, "mean_difference": 0.0933, "mean_absolute_difference_as_percent_of_the_mean_size": 5.2, "mean_absolute_difference_in_changes_between_members_as_percent_of_their_mean_size": 14.2}}}, {"quantity": "the fastest reaction's effective free-energy barrier G at 250 °C and 10 Pa, in eV, such that its rate for a site is (kT/h) exp(−G/kT)", "methods_and_checks": ["Each member is the first loss from one small, full layer, of a molecule from its better-held half (or of the nearest pairs, for a disulfide). A molecule's going back as it came is left out of the losses by heat. Which sorts were searched depends on what lies near those molecules, such as a proton of the face's, so a difference between members may be their packings' doing. A lower path, or another reaction altogether, may exist. Plane-wave PAW DFT on slabs in the DFT code. Learned potentials proposed the structures, r²SCAN+rVV10 converged them, and any other method is a single point on those. Energies have no zero-point terms. The fastest of the searched reactions is taken for each member, by transition-state theory at 250 °C and 10 Pa, so its sort can change along the series. No rate can exceed the gas's collisions with a site. A star marks what is bound to the surface, and an amorphous face is one small patch, whose sites may not be typical. A product can fall back until its by-product leaves, or until a further step uses it up, which is assumed to take a second. An H atom that splits off an arriving molecule on a metal is assumed not to return. This method's transition states missed our check against measurements: r²SCAN+rVV10 put 18 of 19, mostly of small molecules on silicon and metals, lower against the gas than experiments do, and was off by 0.38 eV on average (76% of their mean size, or 3.7 decades in a rate at 250 °C), and rev-vdW-DF2 by 0.30 eV (59%). A second check judged r²SCAN+rVV10's mean errors by pass marks that we fixed beforehand. Its measurements are mostly of small molecules, and its desorptions mostly of weakly bound ones, near 200 K. The 55 free-energy barriers to desorption from metals were 22% off, mostly too high, which passes, but is no better than guessing one value for all (rev-vdW-DF2 was 30% off, mostly too low, and misses). Without Au and Ag r²SCAN+rVV10's error is 32%, which would miss. The 31 on bare oxides and graphite were 18% off, which passes (rev-vdW-DF2 was 29% off, and misses). The 20 prefactors of desorption were 1.5 decades off, mostly too high, which only just passes, but is no better than guessing one value for all. The 16 free-energy barriers to a first reaction on metals were 26% off, mostly too low, which misses (rev-vdW-DF2 was 26% off, mostly too low, and misses). The 14 free-energy barriers to a layer's decomposition on metals were 51% off, mostly too high, which misses, and is no better than guessing one value for all (rev-vdW-DF2 was 50% off, and misses). The worst was four times too high, in a perfect layer that left its fragments no free site, and 3 more layers gave no value. The 10 chances that a precursor reacts at a collision were 4.2 decades off, too high in 8, which misses, and is no better than guessing one value for all (rev-vdW-DF2 was 4.0 decades off, too high in 8, and misses). About half of those references are our estimates from the dose that saturates a face, whereas the calculation is for its best site. The 12 chances that H₂ or CH₄ reacts at a collision with a metal were 1.6 decades off, too high in 12, which passes (rev-vdW-DF2 was 1.0 decades off, too high in 10, and passes). The 43 full layers' densities were 27% off, which misses. On metals the outcome was right for 42 of 43 molecules that react on heating, and 18 of 27 that leave whole, which misses. Another 5 of its slowest cases hadn't ended. No rate was checked for a precursor of Mo, Ru or Hf, on a native oxide, or for any precursor on a layer. These are calculated steps on ideal slabs, and no forecast of whether or where a film grows, even where the methods agree. A rule that we built on such steps called 22 of 50 published cases of selective deposition rightly (44%), where always saying “no selectivity” gets 25."], "members": [{"member": "H₂ [hydrogen]", "note": "C₄H₁₂NSi* + H₂ → C₄H₁₃NSi + H*. In r²SCAN+rVV10 that rate is 10^-22.8 s⁻¹. The layer is crowded, in that its weakest molecule gains 0.5 eV less than a lone one in r²SCAN+rVV10. Any one molecule's loss can relieve that, so a fast loss may only thin the layer.", "r²SCAN+rVV10": 3.72, "rev-vdW-DF2": 3.6, "optB88-vdW": 3.73, "HSE06-D3(BJ)": 3.68, "ωB97M-V": 3.9}, {"member": "H₂O [water]", "note": "C₄H₁₂NSi* + H₂O → C₄H₁₃NOSi + H*. In r²SCAN+rVV10 that rate is 10^-9.3 s⁻¹. The layer is crowded, in that its weakest molecule gains 0.5 eV less than a lone one in r²SCAN+rVV10. Any one molecule's loss can relieve that, so a fast loss may only thin the layer.", "r²SCAN+rVV10": 2.32, "rev-vdW-DF2": 2.3, "optB88-vdW": 2.31, "HSE06-D3(BJ)": 2.43, "ωB97M-V": 2.42}, {"member": "NH₃ [ammonia]", "note": "C₄H₁₂NSi* + NH₃ → C₄H₁₄N₂Si + H*. In r²SCAN+rVV10 that rate is 10^-9.4 s⁻¹. The layer is crowded, in that its weakest molecule gains 0.5 eV less than a lone one in r²SCAN+rVV10. Any one molecule's loss can relieve that, so a fast loss may only thin the layer.", "r²SCAN+rVV10": 2.33, "rev-vdW-DF2": 2.28, "optB88-vdW": 2.27, "HSE06-D3(BJ)": 2.39, "ωB97M-V": 2.38}], "agreement": {"margin": 0.05, "all methods": {"on_each_member's_sign": {"agree": 3, "disagree": 0}, "on_each_pair's_order": {"agree": 2, "disagree": 0, "too_close_to_tell": 1}}, "rev-vdW-DF2 against r²SCAN+rVV10": {"on_each_member's_sign": {"agree": 3, "disagree": 0}, "on_each_pair's_order": {"agree": 2, "disagree": 0, "too_close_to_tell": 1}, "mean_difference": -0.0633, "mean_absolute_difference_as_percent_of_the_mean_size": 2.3, "mean_absolute_difference_in_changes_between_members_as_percent_of_their_mean_size": 7.1}, "optB88-vdW against r²SCAN+rVV10": {"on_each_member's_sign": {"agree": 3, "disagree": 0}, "on_each_pair's_order": {"agree": 2, "disagree": 0, "too_close_to_tell": 1}, "mean_difference": -0.02, "mean_absolute_difference_as_percent_of_the_mean_size": 1.0, "mean_absolute_difference_in_changes_between_members_as_percent_of_their_mean_size": 5.0}, "HSE06-D3(BJ) against r²SCAN+rVV10": {"on_each_member's_sign": {"agree": 3, "disagree": 0}, "on_each_pair's_order": {"agree": 2, "disagree": 0, "too_close_to_tell": 1}, "mean_difference": 0.0433, "mean_absolute_difference_as_percent_of_the_mean_size": 2.5, "mean_absolute_difference_in_changes_between_members_as_percent_of_their_mean_size": 10.7}, "ωB97M-V against r²SCAN+rVV10": {"on_each_member's_sign": {"agree": 3, "disagree": 0}, "on_each_pair's_order": {"agree": 2, "disagree": 0, "too_close_to_tell": 1}, "mean_difference": 0.11, "mean_absolute_difference_as_percent_of_the_mean_size": 3.9, "mean_absolute_difference_in_changes_between_members_as_percent_of_their_mean_size": 9.3}}}]}